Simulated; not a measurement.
{"formula": "K4Pa3Si4O17", "space_group": "C2/m", "property": "relaxed structure and formation energy", "method": {"name": "r²SCAN", "program": "dft", "known_error": "On compounds of Pa to Cm in our tests, with or without rVV10, it missed over 50 measured formation enthalpies by 0.07 to 0.08 eV per atom and 147 volumes by 2.2% on average. Its competing phases and elements may have used any of our builds. Put on one zero, their energies agreed within 0.13 meV per atom in nine of ten, but about one magnetic run in fifty ended in another state."}, "notes": ["A learned potential took the relaxation's first steps, and DFT finished it. No distortion of lower symmetry was looked for, except any that an order of spins or orbitals brings, so the crystal may be unstable against one.", "The values with spin–orbit coupling rest on a further run, with no atom moved and the spins started along c. All the others leave it out. With Pa to Cm we haven't tested the coupling's effect on the formation energy against measurement, and it can differ much between functionals and between programs.", "The hull is built from a list of measured and predicted phases of these elements, in the same method. Most of those were relaxed by a learned potential and then loosely by DFT, which in a few left the potential's cell as it was.", "In our tests the cohesive energies of Th to Cm missed by up to 1 eV per atom.", "A label such as K1 counts that element's sites, in the structure's order.", "The formation energy is relative to bcc K, tetragonal Pa, diamond Si and O₂ molecules.", "Our list of phases has no other structure of this formula, so none was compared.", "Few compounds of Pa have been made, so a missing competing phase is likelier than usual.", "A partly filled 5f shell has several states in r²SCAN, and a calculation can end in one that is up to 0.1 eV per atom above the lowest, with another gap and another ranking of the magnetic orders.", "The moments on protactinium are the spins alone, without the orbital moment, which opposes the spin and is usually as large or larger. The real moments on protactinium, and their order, may be quite different, or they may vanish.", "Protactinium has no stable isotope, so this crystal is radioactive.", "r²SCAN can choose the wrong magnetic order, or give one to a crystal that really has none."], "caution": "Some of these results are doubtful; see the notes after them.", "structure": {"cell": {"a": 11.564, "b": 7.556, "c": 11.724, "beta": 107.69}, "sites": [["K", "4i", 0.2855, 0, 0.4717], ["K", "4i", 0.3371, 0, 0.0523], ["Pa", "2a", 0, 0, 0], ["Pa", "4i", 0.059, 0, 0.6881], ["Si", "8j", 0.1547, 0.2962, 0.2358], ["O", "2c", 0, 0, 0.5], ["O", "4i", 0.109, 0, 0.8765], ["O", "4i", 0.3976, 0, 0.7902], ["O", "8j", 0.0837, 0.2013, 0.3191], ["O", "8j", 0.1298, 0.2053, 0.1054], ["O", "8j", 0.2021, 0.2003, 0.6882]], "relaxed_in": "r²SCAN", "before_relaxation": {"source": "a guess, made by putting other elements into another crystal's structure, and relaxing or resizing it with learned potentials", "space_group": "C2/m", "cell": {"a": 11.563, "b": 7.507, "c": 11.876, "beta": 108.37}, "sites": [["K", "4i", 0.2962, 0, 0.4725], ["K", "4i", 0.3363, 0, 0.0597], ["Pa", "2a", 0, 0, 0], ["Pa", "4i", 0.0517, 0, 0.6872], ["Si", "8j", 0.161, 0.2937, 0.2349], ["O", "2c", 0, 0, 0.5], ["O", "4i", 0.1013, 0, 0.8749], ["O", "4i", 0.3897, 0, 0.7868], ["O", "8j", 0.0934, 0.1978, 0.3196], ["O", "8j", 0.1307, 0.2031, 0.1052], ["O", "8j", 0.1932, 0.2047, 0.6949]]}}, "values": {"formation_energy_eV_per_atom": -3.153, "energy_above_hull_meV_per_atom": 6, "cohesive_energy_eV_per_atom": 6.35, "band_gap_eV": 0.07, "gap_is_direct": true, "least_direct_gap_eV": 0.07, "density_g_per_cm3": 4.2, "volume_Å3_per_atom": 17.43, "magnetic_order": "ferromagnetic", "kind_of_order_is_decided_in_this_method": false, "net_moment_μB_per_formula_unit": 1.0, "formation_energy_with_spin_orbit_eV_per_atom": -3.164, "band_gap_with_spin_orbit_eV": 0.05, "dimensions_of_bonding": 3, "is_polar": false, "nearest_neighbours_Å": {"Si–O": 1.62, "Pa–O": 2.1, "K–O": 2.81}, "neighbours": {"K1": "9 O (4 at 2.90 to 2.97 and 5 at 3.34 to 3.42 Å) [1 more O at 3.56 Å]", "K2": "7 O at 2.81 to 3.35 Å [6 more O at 3.88 to 3.94 Å]", "Pa1": "6 O (2 at 2.19 and 4 at 2.25 Å) [PaO₆ octahedron, angles 87 to 93°]", "Pa2": "6 O at 2.10 to 2.24 Å [PaO₆ octahedron, angles 85 to 94°]", "Si": "4 O (3 at 1.62 and 1 at 1.65 Å) [SiO₄ tetrahedron, angles 106 to 114°]", "O1": "2 Pa at 2.10 Å (180° apart) and 2 K at 3.42 Å", "O2": "2 Pa at 2.11 and 2.19 Å (132° apart) and 1 K at 2.81 Å", "O3": "2 Si at 1.65 Å (138° apart) and 2 K at 3.06 and 3.35 Å", "O4 and O6": "1 Si at 1.62 Å, 1 Pa at 2.23 to 2.24 Å and 2 K (1 at 2.90 to 2.97 and 1 at 3.34 Å)", "O5": "1 Si at 1.62 Å, 1 Pa at 2.25 Å and 2 K at 2.99 and 3.07 Å"}, "shortest_distances_of_other_pairs_Å": {"Si–Si": 3.08, "Pa–Si": 3.51, "K–Si": 3.52, "K–Pa": 3.76, "Pa–Pa": 3.92, "K–K": 3.97}, "lowest_mixture_of_other_formulas": [{"formula": "K3Pa3Si2O13", "space_group": "P-62c", "share_of_atoms": 0.75, "formation_energy_eV_per_atom": -3.299, "structure_is_by_analogy": true}, {"formula": "K2Si4O9", "space_group": "P6_3/m", "share_of_atoms": 0.201, "formation_energy_eV_per_atom": -2.862, "structure_is_from": "the Materials Project"}, {"formula": "K2Si2O5", "space_group": "P2_1/c", "share_of_atoms": 0.04, "formation_energy_eV_per_atom": -2.738, "structure_is_by_analogy": true}, {"formula": "Si", "share_of_atoms": 0.009}], "energy_above_that_mixture_meV_per_atom": 6}, "notes_on_the_results": {"notes": ["Through its 6 O, each Pa shares corners with 2 Pa (Pa–O–Pa 132 to 180°) and 4 Si. Through its 4 O, Si shares corners with 3 Pa and 1 Si (Si–O–Si 138°). That count leaves out K.", "The K₂Si₂O₅ in the mixture lies 4 meV per atom below a measured form, which is in space group Cc (COD 2003026).", "The magnetic order is undecided, since the lowest states are too close to rank with confidence.", "The band gap is direct, at the zone-boundary point k = (1, 0, 0). Both edges of the gap belong to the majority spin. The valence bands are as high at the zone-boundary point k = (0.5, 0.5, 0), to within 0.01 eV. r²SCAN puts the filled 5f levels of protactinium too high and the empty ones too low, so the real gap may be much wider than r²SCAN's, as it was by 1.5 to 2 eV in our tests of three dioxides. Here k is in the reciprocal axes of the conventional cell.", "Spin–orbit coupling changes the gap by at most a third, and on average narrows the direct gaps by under a third of the least one, so the bands are taken not to be inverted by it."]}, "run_times": {"relaxation_and_ground_state": ["The learned potential PET-MAD, first guess at the structure, which DFT may not use (28 atoms): 17 s on 4 vCPUs (AMD EPYC).", "r²SCAN single point, 15 runs: from 9 s (28 atoms, 64 k-points, light settings) to 2.3 min (56 atoms, 120 k-points, spin-polarised) on 16 vCPUs, summing to 11 min.", "r²SCAN relaxation (28 atoms, 96 k-points, spin-polarised, 9 steps): 2.1 min on 16 vCPUs (Intel Xeon).", "r²SCAN single point with band energies, 3 runs (28 atoms, spin-polarised): from 18 s (64 k-points, bands at 13 k-points) to 2.3 min (240 k-points, bands at 161 k-points) on 16 vCPUs, summing to 3.8 min.", "r²SCAN+SOC single point with band energies, 2 runs (28 atoms, 64 k-points): 42 s (bands at 13 k-points) and 77 s (with a search for the band edges over many further k-points) on 16 vCPUs.", "Together these used 5.0 vCPU-hours."]}}